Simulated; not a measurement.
{"series": "Responses to fields and strains: ZrO2 with n Sr on cation sites and n anion vacancies, in a cell of 32 formula units, as a (111) film at 0% strain", "what_changes": "the number n", "about": "These values are gathered from the members' own records, and the series may have further members that aren't given here. A pair of members is compared in the methods that have both. The methods disagree on it if two put it in opposite orders, each by more than any stated margin, and it's otherwise too close to tell if one is within that margin. Signs are counted likewise. A percentage is null where the mean size is within the margin. Agreement between methods doesn't show that they're right.", "quantities": [{"quantity": "the polar phase's static permittivity normal to the film", "methods_and_checks": ["DFT, for one domain at 0 K, from structures that the learned potential PET-MAD proposed. Each functional has its own relaxations. Against measurements, the static permittivity of stress-free cells in r²SCAN+rVV10 had errors of −31 to +145% (8 values) in HfO2 and its alloys and −11 to +27% (6 values) in ZrO2 and its alloys."], "members": [{"member": "n = 0 (Zr32O64)", "r²SCAN+rVV10": 25.1, "r²SCAN": 25.9, "PBEsol": 26.4, "LDA": 24.6}, {"member": "n = 1 (Zr31SrO63)", "r²SCAN+rVV10": 25.6, "r²SCAN": 26.5, "PBEsol": 27.0, "LDA": 25.2}, {"member": "n = 2 (Zr30Sr2O62)", "r²SCAN+rVV10": 26.7, "r²SCAN": 28.0, "PBEsol": 28.2, "LDA": 26.4}], "agreement": {"margin": 0.3, "all methods": {"on_each_member's_sign": {"agree": 3, "disagree": 0}, "on_each_pair's_order": {"agree": 3, "disagree": 0}}, "r²SCAN against r²SCAN+rVV10": {"on_each_member's_sign": {"agree": 3, "disagree": 0}, "on_each_pair's_order": {"agree": 3, "disagree": 0}, "mean_difference": 1.0, "mean_absolute_difference_as_percent_of_the_mean_size": 3.9, "mean_absolute_difference_in_changes_between_members_as_percent_of_their_mean_size": 31.3}, "PBEsol against r²SCAN+rVV10": {"on_each_member's_sign": {"agree": 3, "disagree": 0}, "on_each_pair's_order": {"agree": 3, "disagree": 0}, "mean_difference": 1.4, "mean_absolute_difference_as_percent_of_the_mean_size": 5.4, "mean_absolute_difference_in_changes_between_members_as_percent_of_their_mean_size": 12.5}, "LDA against r²SCAN+rVV10": {"on_each_member's_sign": {"agree": 3, "disagree": 0}, "on_each_pair's_order": {"agree": 3, "disagree": 0}, "mean_difference": -0.4, "mean_absolute_difference_as_percent_of_the_mean_size": 1.6, "mean_absolute_difference_in_changes_between_members_as_percent_of_their_mean_size": 12.5}}}, {"quantity": "the polar phase's e33, in C/m²", "methods_and_checks": ["DFT, for one domain at 0 K, from structures that the learned potential PET-MAD proposed. Each functional has its own relaxations. Signs are for an axis along the polarisation, as counted from the fluorite structure. This quantity wasn't checked against measurements in HfO2 or ZrO2."], "members": [{"member": "n = 0 (Zr32O64)", "r²SCAN+rVV10": -1.67, "r²SCAN": -1.49, "PBEsol": -1.57, "LDA": -1.78}, {"member": "n = 1 (Zr31SrO63)", "r²SCAN+rVV10": -1.61, "r²SCAN": -1.4, "PBEsol": -1.49, "LDA": -1.76}, {"member": "n = 2 (Zr30Sr2O62)", "r²SCAN": -1.36, "PBEsol": -1.44, "LDA": -1.72}]}, {"quantity": "the polar phase's d33 with its plane clamped, in pm/V", "methods_and_checks": ["DFT, for one domain at 0 K, from structures that the learned potential PET-MAD proposed. Each functional has its own relaxations. Signs are for an axis along the polarisation, as counted from the fluorite structure. This quantity wasn't checked against measurements in HfO2 or ZrO2."], "members": [{"member": "n = 0 (Zr32O64)", "r²SCAN+rVV10": -2.36, "r²SCAN": -2.54, "PBEsol": -2.19, "LDA": -1.89}, {"member": "n = 1 (Zr31SrO63)", "r²SCAN+rVV10": -2.86, "r²SCAN": -3.11, "PBEsol": -2.72, "LDA": -2.35}, {"member": "n = 2 (Zr30Sr2O62)", "r²SCAN": -4.49, "PBEsol": -3.59, "LDA": -2.8}]}, {"quantity": "the tetragonal phase's static permittivity normal to the film, with its fourfold axis at about 55° to the film's normal", "methods_and_checks": ["DFT, for one domain at 0 K, from structures that the learned potential PET-MAD proposed. Each functional has its own relaxations. Against measurements, the static permittivity of stress-free cells in r²SCAN+rVV10 had errors of −31 to +145% (8 values) in HfO2 and its alloys and −11 to +27% (6 values) in ZrO2 and its alloys."], "members": [{"member": "n = 0 (Zr32O64)", "r²SCAN+rVV10": 50.9, "r²SCAN": 59.2, "PBEsol": 53.3, "LDA": 40.9}, {"member": "n = 1 (Zr31SrO63)", "r²SCAN+rVV10": 50.2, "r²SCAN": 51.4, "PBEsol": 50.5, "LDA": 43.0}, {"member": "n = 2 (Zr30Sr2O62)", "r²SCAN+rVV10": 35.3, "r²SCAN": 39.5, "PBEsol": 36.1, "LDA": 31.9}], "agreement": {"margin": 0.4, "all methods": {"on_each_member's_sign": {"agree": 3, "disagree": 0}, "on_each_pair's_order": {"agree": 2, "disagree": 1}}, "r²SCAN against r²SCAN+rVV10": {"on_each_member's_sign": {"agree": 3, "disagree": 0}, "on_each_pair's_order": {"agree": 3, "disagree": 0}, "mean_difference": 4.57, "mean_absolute_difference_as_percent_of_the_mean_size": 10.0, "mean_absolute_difference_in_changes_between_members_as_percent_of_their_mean_size": 45.5}, "PBEsol against r²SCAN+rVV10": {"on_each_member's_sign": {"agree": 3, "disagree": 0}, "on_each_pair's_order": {"agree": 3, "disagree": 0}, "mean_difference": 1.17, "mean_absolute_difference_as_percent_of_the_mean_size": 2.6, "mean_absolute_difference_in_changes_between_members_as_percent_of_their_mean_size": 13.5}, "LDA against r²SCAN+rVV10": {"on_each_member's_sign": {"agree": 3, "disagree": 0}, "on_each_pair's_order": {"agree": 2, "disagree": 1}, "mean_difference": -6.87, "mean_absolute_difference_as_percent_of_the_mean_size": 15.1, "mean_absolute_difference_in_changes_between_members_as_percent_of_their_mean_size": 42.3}}}]}